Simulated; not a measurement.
{"formula": "Sm2Zn6Ge3", "space_group": "P-62m", "property": "surface energy and work function", "of": {"face": "(1 0 -1 0)", "termination": "half a plane of Zn2Ge, with Zn at 1.24 Å beneath it as cut"}, "method": {"name": "r²SCAN on a slab", "program": "our DFT code", "known_error": "In our r²SCAN tests, work functions were 0.2 eV too low on average and up to 0.7 (37 faces of 16 crystals), and five elements' mean surface energies within 21% of measurement; compounds' are untested."}, "notes": ["The surface stress is rough: in our test on one face of a metal, it went from 0.8 to 1.9 N/m with the mesh and the thickness.", "The cut leaves half of one plane on each side, and a face that ends in a whole plane can have very different values.", "The cut breaks 19.6 Zn–Zn (2.48 to 2.78 Å), 9.8 Sm–Zn (3.21 to 3.38 Å), 6.5 Sm–Ge (3.10 Å) and 6.5 Zn–Ge (2.61 Å) bonds per nm², for the two new faces together.", "The slab is bare and stoichiometric. A learned potential (PET-OMat) chose its cut and starting positions, from which r²SCAN relaxed it. A reconstruction may have been missed, and no other thickness was tried.", "The remaining notes are on the crystal's structure and ground state.", "Sm is calculated as trivalent, with its 4f electrons held in the core, so their moment and levels are left out. Its PAW file is pslibrary's, regenerated with an added f projector that was set by agreement with VASP."], "values": {"surface_energy_J_per_m2": 1.27, "work_function_eV": 4.46, "tensile_surface_stress_averaged_over_directions_N_per_m": 1.3, "outer_atoms_move_out_from_slab_middle_A": {"Zn": {"least": -0.26, "greatest": -0.09}, "Ge": 0.32}}, "structure": {"cell": {"a": 7.56, "c": 4.04}, "sites": [["Sm", "2c", "1/3", "2/3", 0], ["Zn", "3f", 0.1893, 0, 0], ["Zn", "3g", 0.7121, 0, 0.5], ["Ge", "3g", 0.3832, 0, 0.5]], "relaxed_in": "r²SCAN", "starting_structure": "a measured one from the Crystallography Open Database", "slab": {"atoms": 44, "thickness_A": 13.1, "surface_cell": {"a": 4.04, "b": 15.12, "gamma": 90.0}}}, "ground_state": {"method": "r²SCAN", "program": "our DFT code", "energy_above_hull_meV_per_atom": 0, "magnetic_order_without_4f_moments": "none"}, "notes_on_the_results": {"notes": ["Another cut of this face gives 1.18 J/m²."]}, "run_times": {"this_property": ["The learned potential PET-OMat, first guess at the structure, which DFT may not use (11 atoms): 8 s on 4 vCPUs (AMD EPYC).", "The learned potential PET-OMat, screening and relaxations of candidate slabs, 3 runs (at most 112 atoms): from 49 s (1 face) to 6.0 min (11 faces) on 16 vCPUs (AMD EPYC), summing to 7.7 min.", "Our DFT code, r²SCAN relaxation in a fixed cell, 5 runs (cell with vacuum): from 38 s (22 atoms, 45 k-points, 6 steps) to 15 min (88 atoms, 15 k-points, 11 steps) on 16 vCPUs, summing to 20 min.", "Our DFT code, r²SCAN single point, 8 runs: from 42 s (33 atoms, 64 k-points, cell with vacuum) to 8.7 min (88 atoms, 28 k-points, cell with vacuum) on 16 vCPUs, summing to 17 min.", "Our DFT code, r²SCAN single point, 2 runs (11 atoms): 39 s (1,088 k-points) and 1.8 min (1,120 k-points) on 4 vCPUs (Intel Xeon).", "Together these used 12 vCPU-hours.", "These runs were for 5 cuts of its faces together."]}}